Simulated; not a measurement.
{"formula": "RhPtZnGa", "space_group": "Pmmm", "property": "relaxed structure and formation energy", "method": {"name": "r²SCAN", "program": "our DFT code", "known_error": "On alloys and other crystals with few anions or none in our tests, it missed measured formation enthalpies by 0.05 eV per atom and volumes by 1.5% on average. Its competing phases and elements may have used any of our builds. Put on one zero, their energies agreed within 0.13 meV per atom in nine of ten, but about one magnetic run in fifty ended in another state."}, "notes": ["A learned potential took the relaxation's first steps, and DFT finished it. No distortion of lower symmetry was looked for, except any that an order of spins or orbitals brings, so the crystal may be unstable against one.", "The values with spin–orbit coupling rest on a further run, with no atom moved. All the others leave it out. In our tests on six compounds, our DFT code and VASP differed by 0.01 eV per atom on average in the coupling's effect on the formation energy.", "The hull is built from a list of measured and predicted phases of these elements, in the same method. Most of those were relaxed by a learned potential and then loosely by DFT, which in a few left the potential's cell as it was.", "In our tests the cohesive energies of 22 transition metals missed by 0.4 eV per atom on average, and a compound carries its elements' errors in proportion.", "The states at the Fermi level are averaged over about 0.1 eV.", "The formation energy is relative to fcc Rh, fcc Pt, hcp Zn and α-Ga.", "Our list of phases has no other structure of this formula, so none was compared."], "values": {"formation_energy_eV_per_atom": -0.654, "energy_above_hull_meV_per_atom": 37, "cohesive_energy_eV_per_atom": 4.51, "band_gap_eV": 0.0, "states_at_fermi_level_per_eV_per_atom": 0.21, "unenhanced_sommerfeld_coefficient_mJ_per_K2_per_mol_of_atoms": 0.51, "density_g_per_cm3": 12.95, "volume_Å3_per_atom": 13.88, "magnetic_order": "none", "formation_energy_with_spin_orbit_eV_per_atom": -0.636, "band_gap_with_spin_orbit_eV": 0.0, "states_at_fermi_level_with_spin_orbit_per_eV_per_atom": 0.22, "dimensions_of_bonding": 3, "is_polar": false, "nearest_neighbours_Å": {"Pt–Zn": 2.62, "Rh–Ga": 2.62}, "neighbours": {"Rh": "4 Ga at 2.62 Å, 4 Zn at 2.64 Å and 4 Pt at 2.90 Å", "Pt": "4 Zn at 2.62 Å, 4 Ga at 2.64 Å and 4 Rh at 2.90 Å", "Zn": "4 Pt at 2.62 Å, 4 Rh at 2.64 Å and 4 Ga at 2.90 Å", "Ga": "4 Rh at 2.62 Å, 4 Pt at 2.64 Å and 4 Zn at 2.90 Å"}, "shortest_distances_of_other_pairs_Å": {"Rh–Rh": 3.3, "Pt–Pt": 3.3, "Zn–Zn": 3.3, "Ga–Ga": 3.3}, "lowest_mixture_of_other_formulas": [{"formula": "Rh4ZnGa3", "space_group": "R-3m", "share_of_atoms": 0.5, "formation_energy_eV_per_atom": -0.732, "structure_is_by_analogy": true}, {"formula": "PtZn", "space_group": "P4/mmm", "share_of_atoms": 0.375, "formation_energy_eV_per_atom": -0.632, "structure_is_from": "the Materials Project"}, {"formula": "PtGa", "space_group": "P6_3/mmc", "share_of_atoms": 0.125, "formation_energy_eV_per_atom": -0.708, "structure_is_from": "Alexandria"}], "energy_above_that_mixture_meV_per_atom": 37}, "structure": {"cell": {"a": 3.298, "b": 4.076, "c": 4.131}, "sites": [["Rh", "1a", 0, 0, 0], ["Pt", "1g", 0, 0.5, 0.5], ["Zn", "1d", 0.5, 0, 0.5], ["Ga", "1f", 0.5, 0.5, 0]], "relaxed_in": "r²SCAN", "before_relaxation": {"source": "a calculated one from the Alexandria database", "space_group": "Pmmm", "cell": {"a": 3.38, "b": 4.087, "c": 4.154}, "sites": [["Rh", "1a", 0, 0, 0], ["Pt", "1g", 0, 0.5, 0.5], ["Zn", "1d", 0.5, 0, 0.5], ["Ga", "1f", 0.5, 0.5, 0]]}}, "repeats": [{"of": "relaxation and ground state", "report": ["VASP relaxed RhPtZnGa again in r²SCAN, from our DFT code's structure but with its own starting spins, with VASP's own PAW files and energies of the elements. Our DFT code's values are in brackets.", "It has space group Pmmm, with a = 3.300 Å (3.298 Å), b = 4.076 Å (4.076 Å), c = 4.133 Å (4.131 Å).", "Formation energy: −0.651 eV per atom (−0.654).", "Volume: 13.90 Å³ per atom (13.88).", "Gap: 0.00 eV (0.00)."], "run_times": {"this_calculation": ["The learned potential PET-OMat, finite-difference Hessian to precondition DFT's relaxation, 2 runs (4 atoms): 13 to 14 s each on 4 vCPUs (AMD EPYC)."]}}], "notes_on_the_results": {"notes": ["No lower state came from starting with parallel spins.", "Its electrons could fill whole bands, but these overlap the next by at least 1.85 eV."]}, "run_times": {"relaxation_and_ground_state": ["The learned potential PET-MAD, first guess at the structure, which DFT may not use (4 atoms): 20 s on 4 vCPUs (AMD EPYC).", "Our DFT code, r²SCAN single point, 4 runs (4 atoms): from 6 s (588 k-points, light settings) to 13 s (588 k-points, spin-polarised, light settings) on 4 vCPUs (AMD EPYC), summing to 36 s.", "Our DFT code, r²SCAN relaxation (4 atoms, 672 k-points, 4 steps): 12 s on 4 vCPUs (AMD EPYC).", "Our DFT code, r²SCAN relaxation (4 atoms, 3,696 k-points, 5 steps): 17 s on 16 vCPUs (AMD EPYC).", "Our DFT code, r²SCAN single point with band energies (4 atoms, 784 k-points, bands at 596 k-points): 14 s on 4 vCPUs (AMD EPYC).", "Our DFT code, r²SCAN single point with density of states (4 atoms, 2,662 k-points): 27 s on 4 vCPUs (AMD EPYC).", "Our DFT code, r²SCAN+SOC single point with density of states (4 atoms, 2,662 k-points): 25 s on 16 vCPUs (AMD EPYC).", "Together these used 18 vCPU-minutes."]}}